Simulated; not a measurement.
{"formula": "SrZnUO5", "space_group": "C2/c", "property": "electric field gradients and quadrupole couplings", "method": {"name": "r²SCAN", "program": "dft", "known_error": "In our tests on 74 crystals, 83 quadrupole couplings of various elements lay typically 10% from the measured ones, and within 25% four times in five, though small ones can be far off."}, "notes": ["The gradients are for atoms at rest. Vzz is the tensor's principal value of largest size. A coupling is the size of eQVzz/h, for the isotope's tabulated quadrupole moment Q (Stone, IAEA, INDC(NDS)-0833, 2021). A site's number counts its element's sites in the structure's order. The gradients are calculated with harder PAW data than usual, which can change the gradients at elements other than U by about a tenth.", "Spin–orbit coupling is left out, which can move the gradients at and beside U. In our tests it moved some heavy elements' by next to nothing, and Bi's in Bi₂Se₃ by over half.", "The remaining notes are on the crystal's structure and ground state.", "Where empty 5f levels set the gap, that in r²SCAN can be far narrower than a hybrid functional's, and we haven't tested it against measurement.", "With spin–orbit coupling a gap in r²SCAN is usually too narrow, so it needn't be nearer the real one than the gap without."], "caution": "Some of these results are doubtful; see the notes after them.", "values": {"sites": {"Sr": {"Vzz_1e21_V_per_m2": 12.8, "asymmetry": 0.27, "isotope": "87Sr", "quadrupole_coupling_size_MHz": 94.5, "highest_NQR_line_MHz": 15.7}, "Zn": {"Vzz_1e21_V_per_m2": 3.89, "asymmetry": 0.1, "isotope": "67Zn", "quadrupole_coupling_size_MHz": 11.5, "highest_NQR_line_MHz": 3.43}, "U": {"Vzz_1e21_V_per_m2": -24.3, "asymmetry": 0.85, "Vzz_axis": "at 78° to its shortest bond (to O)"}, "O1": {"Vzz_1e21_V_per_m2": 2.29, "asymmetry": 0.93, "isotope": "17O", "quadrupole_coupling_size_MHz": 1.42, "highest_NQR_line_MHz": 0.379}, "O2": {"Vzz_1e21_V_per_m2": 3.47, "asymmetry": 0.4, "isotope": "17O", "quadrupole_coupling_size_MHz": 2.15, "highest_NQR_line_MHz": 0.625}, "O3": {"Vzz_1e21_V_per_m2": 3.47, "asymmetry": 0.21, "isotope": "17O", "quadrupole_coupling_size_MHz": 2.15, "highest_NQR_line_MHz": 0.638}}}, "structure": {"cell": {"a": 7.101, "b": 9.623, "c": 7.966, "beta": 114.67}, "sites": [["Sr", "4e", 0, 0.3319, 0.25], ["Zn", "4e", 0, 0.6888, 0.25], ["U", "4a", 0, 0, 0], ["O", "4e", 0, 0.0767, 0.25], ["O", "8f", 0.1, 0.2001, 0.6006], ["O", "8f", 0.1978, 0.4487, 0.9111]], "relaxed_in": "r²SCAN", "starting_structure": "a calculated one from the Alexandria database"}, "ground_state": {"method": "r²SCAN", "program": "dft", "energy_above_hull_meV_per_atom": 65, "magnetic_order": "none"}, "notes_on_the_results": {"notes": ["Where the asymmetry is near 1, Vzz's sign and axis say little."]}, "run_times": {"this_property": ["r²SCAN single point with electric field gradients (16 atoms, 160 k-points, 800 eV cutoff): 37 s on 16 vCPUs (Intel Xeon)."]}}